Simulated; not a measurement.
{"formula": "PtCuSi", "space_group": "Pnma", "property": "orbital make-up of the electronic states", "method": {"name": "r²SCAN, with Löwdin's projections of the states", "program": "our DFT code", "known_error": "In our tests on 61 crystals, our DFT code and VASP agreed within 0.05 eV on a centre and 1 point on a share nine times in ten, but another choice of orbitals often changes a share by 10 to 60% of itself, and typically moves a centre by 0.1 eV, or by 0.3 for an early metal's d and 0.7 for a metal's p."}, "notes": ["Our DFT code projects the states on free atoms' orbitals, made orthogonal by Löwdin's method, and our own script averages over energy, so counts and shares are approximate.", "A shell's centre is the mean energy of the middle 80% of its filled states, over all its element's atoms, and its marks are the means around their 10% and 90% points. Its count includes its share of the bonds, so a formally empty shell has one too.", "Energies are from the Fermi level, and states are counted down to −12 eV, or −17 for Si 3p. A shell may have gaps between its marks, so its centre is a mean and needn't be a level. Weight in a distant band can pull a mark far out, and the centre too.", "Densities of states are of both spins, and are converged to about 5%, except beside narrow peaks and in dips. Those at the Fermi level are averaged over about 0.1 eV, so beside a steep edge they take in its tail.", "The rest of the states lies in shells that aren't named, such as most elements' outer s, or in no orbital, as between the atoms. Most metals' empty p shells aren't projected on, so their neighbours' counts and shares take in part of that weight.", "These states are calculated without spin–orbit coupling, which would split Pt 5d."], "structure": {"cell": {"a": 6.294, "b": 3.941, "c": 6.946}, "sites": [["Pt", "4c", 0.1577, 0.25, 0.0131], ["Cu", "4c", 0.0653, 0.25, 0.6184], ["Si", "4c", 0.2945, 0.25, 0.3289]], "relaxed_in": "r²SCAN", "starting_structure": "a calculated one from the Alexandria database"}, "values": {"filled_shells": {"Pt 5d": {"electrons_per_atom": 9.0, "centre_eV": -4.78, "lower_mark_eV": -7.1, "upper_mark_eV": -2.2}, "Cu 3d": {"electrons_per_atom": 9.7, "centre_eV": -3.0, "lower_mark_eV": -4.5, "upper_mark_eV": -2.0}, "Si 3p": {"electrons_per_atom": 3.0, "centre_eV": -4.76, "lower_mark_eV": -7.6, "upper_mark_eV": -0.8}}, "states_at_the_fermi_level_per_eV_per_atom": 0.28, "mean_states_per_eV_per_atom_in_ranges_from_the_fermi_level": {"−1.5 to 0 eV": 0.35, "−0.3 to 0 eV": 0.28, "0 to 0.3 eV": 0.3, "0 to 1.5 eV": 0.29}, "shares_at_the_fermi_level_percent": {"Si 3p": 43, "Pt 5d": 21, "Cu 3d": 14, "the rest": 23}, "states_at_the_fermi_level_per_eV_per_atom_of_its_element": {"Pt 5d": 0.17, "Cu 3d": 0.12, "Si 3p": 0.35}}, "ground_state": {"method": "r²SCAN", "program": "our DFT code", "energy_above_hull_meV_per_atom": 70, "magnetic_order": "none"}, "notes_on_the_results": {"notes": ["Within 1.5 eV of the Fermi level the density of states, per eV and atom and averaged over about 0.1 eV, is highest (0.53) at the lower end of that range. Within 1.5 eV of the Fermi level it is lowest (0.26) at the upper end of that range."]}, "run_times": {"this_property": ["Our DFT code, r²SCAN single point with density of states (12 atoms, 270 k-points, 1,870-point k-mesh for the density of states): 46 s on 16 vCPUs (Intel Xeon)."]}}